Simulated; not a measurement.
{"formula": "SnNb3S6", "space_group": "P6_322", "property": "electric field gradients and quadrupole couplings", "method": {"name": "r²SCAN", "program": "dft", "known_error": "In our tests on 74 crystals, 83 quadrupole couplings of various elements lay typically 10% from the measured ones, and within 25% four times in five, though small ones can be far off."}, "notes": ["The gradients are for atoms at rest. Vzz is the tensor's principal value of largest size. A coupling is the size of eQVzz/h, for the isotope's tabulated quadrupole moment Q (Stone, IAEA, INDC(NDS)-0833, 2021). A site's number counts its element's sites in the structure's order.", "Spin–orbit coupling is left out, which can move the gradients at and beside Sn. In our tests it moved some heavy elements' by next to nothing, and Bi's in Bi₂Se₃ by over half."], "caution": "Some of these results are doubtful; see the notes after them.", "structure": {"cell": {"a": 5.827, "c": 14.481}, "sites": [["Sn", "2c", "1/3", "2/3", 0.25], ["Nb", "2a", 0, 0, 0], ["Nb", "4f", "1/3", "2/3", 0.5012], ["S", "12i", -0.0003, 0.3325, 0.6072]], "relaxed_in": "r²SCAN", "starting_structure": "a calculated one from the Materials Project"}, "values": {"sites": {"Sn": {"Vzz_1e21_V_per_m2": -1.74, "asymmetry": 0.0}, "Nb1": {"Vzz_1e21_V_per_m2": -2.73, "asymmetry": 0.0, "Vzz_axis": "along c", "isotope": "93Nb", "quadrupole_coupling_size_MHz": 21.2, "highest_NQR_line_MHz": 3.53}, "Nb2": {"Vzz_1e21_V_per_m2": -3.93, "asymmetry": 0.0, "Vzz_axis": "along c", "isotope": "93Nb", "quadrupole_coupling_size_MHz": 30.4, "highest_NQR_line_MHz": 5.06}, "S": {"Vzz_1e21_V_per_m2": 3.08, "asymmetry": 0.4, "isotope": "33S", "quadrupole_coupling_size_MHz": 5.17, "highest_NQR_line_MHz": 2.66}}}, "ground_state": {"method": "r²SCAN", "program": "dft", "energy_above_hull_meV_per_atom": 0, "magnetic_order": "none"}, "notes_on_the_results": {"notes": ["By Löwdin's projections, Nb1's d orbitals hold 4.15 electrons, and dxy + dx²−y² − (dxz + dyz)/2 − dz² is +0.08, with z along the axis of Vzz; Nb2's d orbitals hold 4.14 electrons, and dxy + dx²−y² − (dxz + dyz)/2 − dz² is +0.03, with z along the axis of Vzz. These counts move charge from anions to cations, so they compare only between sites with like neighbours, and to about 0.03 electron. A positive imbalance makes Vzz more positive, but uneven p orbitals, which aren't counted, often outweigh it.", "At Sn and S, a coarser mesh of k-points may change the gradient by up to a quarter, or by 0.04 × 10²¹ V/m² where it is small."]}, "run_times": {"this_property": ["r²SCAN single point with electric field gradients, 2 runs (20 atoms): 12 s (324 k-points) and 19 s (605 k-points) on 16 vCPUs.", "r²SCAN single point (20 atoms, 324 k-points): 18 s on 16 vCPUs (AMD EPYC).", "Together these used 13 vCPU-minutes."]}}